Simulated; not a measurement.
{"formula": "Ba6RuAg", "space_group": "P-31c", "property": "Bader charges", "method": {"name": "r²SCAN, with Bader's analysis of the density", "program": "our DFT code", "known_error": "In our tests on over 100 crystals, our DFT code's and VASP's mean charges of an element differed by 0.01 e in the median, and by about 0.3 e at most, in perchlorates, where our DFT code's match a calculation with all the electrons."}, "notes": ["A Bader charge is not an oxidation state: in a salt it's usually smaller, and in an alloy it also counts how the atoms share the space.", "Our own script averages the atoms' charges, and gives any maximum of the density on a bond between two like atoms of a non-metal or metalloid to those atoms.", "The remaining notes are on the crystal's structure and ground state.", "r²SCAN can give a metal moments that are too large, or that the real one lacks, and can choose the wrong order."], "caution": "Some of these results are doubtful; see the notes after them.", "structure": {"cell": {"a": 7.817, "c": 15.313}, "sites": [["Ba", "12i", 0.0033, 0.3152, 0.6156], ["Ru", "2b", 0, 0, 0], ["Ag", "2c", "1/3", "2/3", 0.25]], "relaxed_in": "r²SCAN", "starting_structure": "a calculated one from the Alexandria database"}, "values": {"mean_charges_e": null}, "ground_state": {"method": "r²SCAN", "program": "our DFT code", "energy_above_hull_meV_per_atom": 84, "magnetic_order": "ferromagnetic"}, "notes_on_the_results": {"notes": ["A run for this analysis departs from the ground state's: a moment differs by 1.03 μB. So one of the two isn't converged, or they are in different states. For that reason its figures, which follow, don't count as the crystal's values.", "Bader charges, in e, as each element's mean: Ba +0.64, Ru −2.25 and Ag −1.49.", "The density has maxima away from the nuclei, whose 0.10 electrons per formula unit belong to no atom.", "The atoms' regions have mean volumes, in Å³, of: Ba 49.7, Ru 49.8 and Ag 54.0."]}, "run_times": {"this_property": ["Our DFT code, r²SCAN single point with Bader charges, 2 runs (16 atoms, 150 k-points, spin-polarised): 4.9 to 11 min each on 16 vCPUs (Intel Xeon)."]}}